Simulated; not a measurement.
{"formula": "GdGa", "space_group": "Cmcm", "property": "surface energy and work function", "of": {"face": "(0 1 0)", "termination": "Gd, with Ga at 0.83 Å beneath it as cut"}, "method": {"name": "r²SCAN on a slab", "program": "dft", "known_error": "In our r²SCAN tests on four faces of Fe and Ni, work functions were 0.25 to 1.0 eV too low, and Fe's mean surface energy matched measurement; other magnets' are untested."}, "notes": ["The slab was started in the crystal's magnetic order, and no other was tried at the face.", "The surface stress is rough: in our test on one face of a metal, it went from 0.8 to 1.9 N/m with the mesh and the thickness.", "The moments are sizes, for each element's outermost atoms, however deep those lie. Each is within a sphere whose radius is about 0.4 of its atom's shortest bond, so a change in that bond at the face changes the value by that alone.", "The cut breaks 22.7 Gd–Gd (3.78 Å) and 11.4 Gd–Ga (3.18 Å) bonds per nm², for the two new faces together.", "The slab is bare and stoichiometric. A learned potential (PET-OMat, with Tb for Gd) chose its cut and starting positions, from which r²SCAN relaxed it. A reconstruction may have been missed, and no other thickness was tried.", "The remaining notes are on the crystal's structure and ground state.", "r²SCAN can choose the wrong magnetic order in a metal."], "caution": "The crystal's structure or ground state is in some doubt; see the notes after the results.", "values": {"surface_energy_J_per_m2": 0.83, "work_function_eV": 2.83, "tensile_surface_stress_averaged_over_directions_N_per_m": 0.7, "outer_atoms_move_out_from_slab_middle_A": {"Gd": -0.14}, "moment_within_spheres_of_topmost_atoms_μB": {"Gd": 7.14}, "their_moment_within_spheres_in_the_crystal_μB": {"Gd": 7.25}}, "structure": {"cell": {"a": 4.252, "b": 11.096, "c": 4.137}, "sites": [["Gd", "4c", 0, 0.1442, 0.25], ["Ga", "4c", 0, 0.4304, 0.25]], "relaxed_in": "r²SCAN", "starting_structure": "a calculated one from the Materials Project", "slab": {"atoms": 12, "thickness_A": 16.6, "surface_cell": {"a": 4.14, "b": 4.25, "gamma": 90.0}}}, "ground_state": {"method": "r²SCAN", "program": "dft", "energy_above_hull_meV_per_atom": 0, "magnetic_order": "ferromagnetic"}, "notes_on_the_results": {"notes": ["The remaining notes are on the crystal's structure and ground state.", "Learned potentials relaxed some other structures of this formula and put them higher, and DFT didn't calculate them, so one may still be lower."]}, "run_times": {"this_property": ["The learned potential PET-OMat, first guess at the structure, which DFT may not use (4 atoms): 9 s on 4 vCPUs (AMD EPYC).", "The learned potential PET-OMat, screening and relaxations of candidate slabs, 3 runs (at most 96 atoms): from 22 s (1 face) to 66 s (12 faces) on 16 vCPUs, summing to 1.9 min.", "r²SCAN relaxation in a fixed cell, 3 runs (12 atoms, spin-polarised, cell with vacuum, 4 steps): from 22 s (81 k-points) to 31 s (63 k-points) on 16 vCPUs (AMD EPYC), summing to 79 s.", "r²SCAN single point, 6 runs (spin-polarised): from 11 s (4 atoms, 2,704 k-points) to 42 s (4 atoms, 2,380 k-points) on 16 vCPUs, summing to 3.3 min.", "Together these used 1.8 vCPU-hours.", "These runs were for 3 cuts of its faces together."]}}